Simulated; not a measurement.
{"formula": "Rb3NpO4(OH)2·H2O", "space_group": "P2_1/c", "property": "electric field gradients and quadrupole couplings", "method": {"name": "r²SCAN", "program": "dft", "known_error": "In our tests on 74 crystals, 83 quadrupole couplings of various elements lay typically 10% from the measured ones, and within 25% four times in five, though small ones can be far off."}, "notes": ["The gradients are for atoms at rest. Vzz is the tensor's principal value of largest size. A coupling is the size of eQVzz/h, for the isotope's tabulated quadrupole moment Q (Stone, IAEA, INDC(NDS)-0833, 2021). A site's number counts its element's sites in the structure's order. The gradients are calculated with harder PAW data than usual, which can change the gradients at elements other than Np by about a tenth.", "Spin–orbit coupling is left out, which can move the gradients at and beside Np. In our tests it moved some heavy elements' by next to nothing, and Bi's in Bi₂Se₃ by over half.", "Our tests had no ²H. Where water or a CH₃, NH₃ or NH₄ group turns, a measured coupling is an average, and can be far smaller.", "The remaining notes are on the crystal's structure and ground state.", "Where empty 5f levels set the gap, that in r²SCAN can be far narrower than a hybrid functional's, and we haven't tested it against measurement.", "With spin–orbit coupling a gap in r²SCAN is usually too narrow, so it needn't be nearer the real one than the gap without."], "caution": "Some of these results are doubtful; see the notes after them.", "values": {"sites": {"Rb1": {"Vzz_1e21_V_per_m2": -3.49, "asymmetry": 0.34, "isotope": "87Rb", "quadrupole_coupling_size_MHz": 11.3, "highest_NQR_line_MHz": 5.74}, "Rb2": {"Vzz_1e21_V_per_m2": 3.01, "asymmetry": 0.38, "isotope": "87Rb", "quadrupole_coupling_size_MHz": 9.71, "highest_NQR_line_MHz": 4.97}, "Rb3": {"Vzz_1e21_V_per_m2": -1.65, "asymmetry": 0.38, "isotope": "87Rb", "quadrupole_coupling_size_MHz": 5.32, "highest_NQR_line_MHz": 2.72}, "Np": {"Vzz_1e21_V_per_m2": -68.4, "asymmetry": 0.09, "Vzz_axis": "at 89° to its shortest bond (to O)"}, "O1": {"Vzz_1e21_V_per_m2": 11.4, "asymmetry": 0.28, "isotope": "17O", "quadrupole_coupling_size_MHz": 7.05, "highest_NQR_line_MHz": 2.08}, "O2": {"Vzz_1e21_V_per_m2": -10.5, "asymmetry": 0.95, "isotope": "17O", "quadrupole_coupling_size_MHz": 6.52, "highest_NQR_line_MHz": 1.74}, "O3": {"Vzz_1e21_V_per_m2": 3.54, "asymmetry": 0.79, "isotope": "17O", "quadrupole_coupling_size_MHz": 2.19, "highest_NQR_line_MHz": 0.6}, "O4": {"Vzz_1e21_V_per_m2": -3.88, "asymmetry": 0.99, "isotope": "17O", "quadrupole_coupling_size_MHz": 2.4, "highest_NQR_line_MHz": 0.635}, "O5": {"Vzz_1e21_V_per_m2": 11.3, "asymmetry": 0.42, "isotope": "17O", "quadrupole_coupling_size_MHz": 6.99, "highest_NQR_line_MHz": 2.03}, "O6": {"Vzz_1e21_V_per_m2": 3.4, "asymmetry": 0.81, "isotope": "17O", "quadrupole_coupling_size_MHz": 2.1, "highest_NQR_line_MHz": 0.574}, "O7": {"Vzz_1e21_V_per_m2": -3.5, "asymmetry": 0.92, "isotope": "17O", "quadrupole_coupling_size_MHz": 2.17, "highest_NQR_line_MHz": 0.58}, "H1": {"Vzz_1e21_V_per_m2": 3.9, "asymmetry": 0.04, "isotope": "2H", "quadrupole_coupling_size_MHz": 0.269, "highest_NQR_line_MHz": 0.205}, "H2": {"Vzz_1e21_V_per_m2": 2.53, "asymmetry": 0.15, "isotope": "2H", "quadrupole_coupling_size_MHz": 0.175, "highest_NQR_line_MHz": 0.138}, "H3": {"Vzz_1e21_V_per_m2": 2.35, "asymmetry": 0.13, "isotope": "2H", "quadrupole_coupling_size_MHz": 0.163, "highest_NQR_line_MHz": 0.127}, "H4": {"Vzz_1e21_V_per_m2": 3.94, "asymmetry": 0.04, "isotope": "2H", "quadrupole_coupling_size_MHz": 0.272, "highest_NQR_line_MHz": 0.206}}}, "structure": {"cell": {"a": 6.446, "b": 11.266, "c": 13.562, "beta": 116.89}, "sites": [["Rb", "4e", 0.0098, 0.2196, 0.2432], ["Rb", "4e", 0.2602, 0.6222, 0.0534], ["Rb", "4e", 0.4607, 0.54, 0.6324], ["Np", "4e", 0.3719, 0.2058, 0.592], ["O", "4e", 0.0482, 0.1652, 0.0098], ["O", "4e", 0.0591, 0.0197, 0.8615], ["O", "4e", 0.1991, 0.1096, 0.6418], ["O", "4e", 0.2593, 0.1162, 0.4588], ["O", "4e", 0.3131, 0.5739, 0.8244], ["O", "4e", 0.4578, 0.6967, 0.4581], ["O", "4e", 0.4904, 0.2089, 0.227], ["H", "4e", 0.0132, 0.1111, 0.0559], ["H", "4e", 0.0816, 0.5409, 0.7084], ["H", "4e", 0.0594, 0.0776, 0.9181], ["H", "4e", 0.2967, 0.513, 0.871]], "relaxed_in": "r²SCAN", "starting_structure": "a calculated one from the Materials Project"}, "ground_state": {"method": "r²SCAN", "program": "dft", "energy_above_hull_meV_per_atom": 0, "magnetic_order": "none"}, "notes_on_the_results": {"notes": ["Among the atoms of Np, Vzz lies along 2 different directions.", "Where the asymmetry is near 1, Vzz's sign and axis say little.", "The remaining notes are on the crystal's structure and ground state.", "The ground state's band edges weren't searched for again with spin–orbit coupling, so its gap with that may be too wide."]}, "run_times": {"this_property": ["r²SCAN single point with electric field gradients (60 atoms, 54 k-points, 800 eV cutoff): 2.1 min on 16 vCPUs (AMD EPYC)."]}}